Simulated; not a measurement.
{"formula": "Nb2GaC", "space_group": "P6_3/mmc", "property": "vacancy", "of": {"defect": "Ga vacancy", "charge": 0}, "method": {"name": "r²SCAN supercell, relaxed in a fixed cell", "program": "dft", "known_error": "In 25 pure metals the vacancy's energy was 0.3 eV from the measured one on average and up to 1.1 eV off; no alloy or metallic compound was checked, and of magnetic compounds only two oxides, whose O vacancies were 0.3 and 0.9 eV too high."}, "notes": ["It is in a supercell of 72 atoms that repeats every 9.4 Å.", "In the compound the chemical potential of Ga is at most its element's, and wherever it is lower, the vacancy costs less by as much."], "structure": {"cell": {"a": 3.139, "c": 13.551}, "sites": [["Nb", "4f", "1/3", "2/3", 0.59], ["Ga", "2c", "1/3", "2/3", 0.25], ["C", "2a", 0, 0, 0]], "relaxed_in": "r²SCAN", "starting_structure": "a calculated one from the Materials Project"}, "values": {"formation_energy_with_its_atom_put_in_its_element_eV": 2.52, "the_same_with_no_atom_moved_eV": 2.71, "element_as": "α-Ga (space group Cmce)", "change_of_net_moment_muB": 0.0}, "ground_state": {"method": "r²SCAN", "program": "dft", "energy_above_hull_meV_per_atom": 0, "magnetic_order": "none"}, "notes_on_the_results": {"notes": ["Relaxing moves the nearest atoms: 6 Nb by under 0.01 Å on average; 6 Ga by 0.09 Å inwards on average.", "A learned potential (PET-OMat) gave DFT its first guess, and found no other low minimum by pushing the atoms around this vacancy."]}, "run_times": {"this_property": ["The learned potential PET-OMat, relaxations of a supercell with a vacancy (71 atoms, 1 defect position): 25 s on 16 vCPUs (AMD EPYC).", "r²SCAN relaxation in a fixed cell, 2 runs (18 k-points): 4.0 min (71 atoms, 5 steps) and 4.1 min (72 atoms, 4 steps) on 16 vCPUs (Intel Xeon).", "r²SCAN single point, 4 runs (71 atoms): from 30 s (18 k-points) to 6.1 min (18 k-points, spin-polarised) on 16 vCPUs, summing to 13 min.", "r²SCAN single point, 2 runs (8 atoms): 10 s (162 k-points) and 32 s (1,620 k-points) on 4 vCPUs (Intel Xeon).", "Together these used 5.7 vCPU-hours.", "Its runs, timed or not, include those on the perfect crystal, but not any shared ones behind its element's energy."]}}